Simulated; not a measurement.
{"formula": "Y4Ni2Ag", "space_group": "Cc", "property": "relaxed structure and formation energy", "method": {"name": "r²SCAN", "program": "dft", "known_error": "On alloys and other crystals with few anions or none in our tests, it missed measured formation enthalpies by 0.05 eV per atom and volumes by 1.5% on average. Its competing phases and elements may have used any of our builds. Put on one zero, their energies agreed within 0.13 meV per atom in nine of ten, but about one magnetic run in fifty ended in another state."}, "notes": ["A learned potential took the relaxation's first steps, and DFT finished it. No distortion of lower symmetry was looked for, except any that an order of spins or orbitals brings, so the crystal may be unstable against one.", "The hull is built from a list of measured and predicted phases of these elements, in the same method. Most of those were relaxed by a learned potential and then loosely by DFT, which in a few left the potential's cell as it was.", "In our tests the cohesive energies of 22 transition metals missed by 0.4 eV per atom on average, and a compound carries its elements' errors in proportion.", "The states at the Fermi level are averaged over about 0.1 eV.", "A label such as Y1 counts that element's sites, in the structure's order.", "The formation energy is relative to hcp Y (ferromagnetic in r²SCAN, unlike the real metal; the moments lower that metal by about 40 meV per Y atom), ferromagnetic fcc Ni and fcc Ag.", "Our list of phases has no other structure of this formula, so none was compared."], "structure": {"cell": {"a": 8.288, "b": 14.115, "c": 6.938, "beta": 126.59}, "sites": [["Y", "4a", 0, 0.0297, 0], ["Y", "4a", 0.0145, 0.4673, 0.8349], ["Y", "4a", 0.0935, 0.2693, 0.1791], ["Y", "4a", 0.2525, 0.1824, 0.8243], ["Ni", "4a", 0.2629, 0.0955, 0.4564], ["Ni", "4a", 0.359, 0.3495, 0.1166], ["Ag", "4a", 0.2714, 0.3697, 0.6755]], "relaxed_in": "r²SCAN", "before_relaxation": {"source": "a calculated one from the Alexandria database", "space_group": "Cc", "cell": {"a": 8.323, "b": 14.293, "c": 6.92, "beta": 126.77}, "sites": [["Y", "4a", 0, 0.0284, 0], ["Y", "4a", 0.0182, 0.4677, 0.8469], ["Y", "4a", 0.0858, 0.2665, 0.1727], ["Y", "4a", 0.2606, 0.1799, 0.8381], ["Ni", "4a", 0.2642, 0.0957, 0.4611], ["Ni", "4a", 0.3614, 0.3464, 0.1257], ["Ag", "4a", 0.2648, 0.3676, 0.6734]]}}, "values": {"formation_energy_eV_per_atom": -0.232, "energy_above_hull_meV_per_atom": 82, "cohesive_energy_eV_per_atom": 4.33, "band_gap_eV": 0.0, "states_at_fermi_level_per_eV_per_atom": 0.91, "unenhanced_sommerfeld_coefficient_mJ_per_K2_per_mol_of_atoms": 2.14, "density_g_per_cm3": 5.92, "volume_Å3_per_atom": 23.28, "magnetic_order": "none", "dimensions_of_bonding": 3, "is_polar": true, "nearest_neighbours_Å": {"Y–Ni": 2.7, "Ni–Ag": 2.71}, "neighbours": {"Y1": "4 Ni at 2.72 to 3.10 Å, 2 Ag at 2.95 and 3.14 Å and 7 Y at 3.43 to 3.68 Å", "Y2 and Y3": "3 Ni at 2.73 to 2.91 Å, 2 Ag at 3.07 to 3.30 Å and 6 Y at 3.43 to 3.63 Å [more Ni from 3.57 Å]", "Y4": "3 Ni (1 at 2.70, 1 at 2.88 and 1 at 2.89 Å), 1 Ag at 2.88 Å and 6 Y at 3.54 to 3.71 Å [1 more Ag at 3.53 Å]", "Ni1": "7 Y at 2.72 to 2.96 Å and 1 Ag at 3.34 Å", "Ni2": "6 Y at 2.70 to 3.10 Å and 1 Ag at 2.71 Å", "Ag": "2 Ni at 2.71 and 3.34 Å and 7 Y at 2.88 to 3.30 Å"}, "lowest_mixture_of_other_formulas": [{"formula": "YNi", "space_group": "Pnma", "share_of_atoms": 0.429, "formation_energy_eV_per_atom": -0.374, "structure_is_from": "the Materials Project"}, {"formula": "Y4NiAg", "space_group": "F-43m", "share_of_atoms": 0.429, "formation_energy_eV_per_atom": -0.25, "structure_is_from": "Alexandria"}, {"formula": "YAg", "space_group": "Pm-3m", "share_of_atoms": 0.143, "formation_energy_eV_per_atom": -0.323, "structure_is_from": "the Materials Project"}], "energy_above_that_mixture_meV_per_atom": 82}, "notes_on_the_results": {"notes": ["No lower state came from starting with parallel or opposed spins."]}, "run_times": {"relaxation_and_ground_state": ["The learned potential PET-OMat, first guess at the structure, which DFT may not use (14 atoms): 11 s on 4 vCPUs (AMD EPYC).", "r²SCAN single point (14 atoms, 36 k-points, spin-polarised): 64 s on 4 vCPUs (Intel Xeon).", "r²SCAN single point, 21 runs (14 atoms): from 19 s (175 k-points, light settings) to 86 s (175 k-points, spin-polarised, light settings) on 16 vCPUs, summing to 17 min.", "r²SCAN relaxation (14 atoms, 128 k-points, 7 steps): 48 s on 16 vCPUs (Intel Xeon).", "r²SCAN single point with band energies (14 atoms, 175 k-points, bands at 222 k-points): 53 s on 16 vCPUs (Intel Xeon).", "Together these used 5.1 vCPU-hours."]}}